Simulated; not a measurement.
{"formula": "Mg3In2F8", "space_group": "C2/m", "property": "relaxed structure and formation energy", "method": {"name": "r²SCAN+rVV10", "program": "dft", "known_error": "On layered crystals in our tests, it missed measured formation enthalpies by 0.08 eV per atom and volumes by 1.9% on average; but in 131 F-rich crystals, r²SCAN+rVV10, mostly without a U, made every volume smaller than the measured one, by 6% on average. Its competing phases and elements may have used any of our builds. Put on one zero, their energies agreed within 0.13 meV per atom in nine of ten, but about one magnetic run in fifty ended in another state."}, "notes": ["The hull is built from a list of measured and predicted phases of these elements, in the same method. Most of those were relaxed by a learned potential and then loosely by DFT, which in a few left the potential's cell as it was.", "A label such as Mg1 counts that element's sites, in the structure's order.", "The formation energy is relative to hcp Mg, fcc In and F₂ molecules.", "Our list of phases has no other structure of this formula, so none was compared.", "The gap of a halide in r²SCAN+rVV10 is typically 25 to 35% too narrow, by our tests."], "structure": {"cell": {"a": 14.447, "b": 5.971, "c": 5.167, "beta": 109.3}, "sites": [["Mg", "2a", 0, 0, 0], ["Mg", "4h", 0, 0.2558, 0.5], ["In", "4i", 0.3115, 0, 0.8328], ["F", "4i", 0.071, 0, 0.3971], ["F", "4i", 0.4184, 0, 0.5617], ["F", "8j", 0.076, 0.2389, 0.8963]], "relaxed_in": "r²SCAN+rVV10", "before_relaxation": {"source": "a calculated one from the Alexandria database", "space_group": "C2/m", "cell": {"a": 14.59, "b": 6.152, "c": 5.315, "beta": 107.76}, "sites": [["Mg", "2a", 0, 0, 0], ["Mg", "4h", 0, 0.255, 0.5], ["In", "4i", 0.3142, 0, 0.8514], ["F", "4i", 0.0709, 0, 0.3906], ["F", "4i", 0.4186, 0, 0.5614], ["F", "8j", 0.0752, 0.2339, 0.8858]]}}, "values": {"formation_energy_eV_per_atom": -3.18, "energy_above_hull_meV_per_atom": 83, "cohesive_energy_eV_per_atom": 4.55, "band_gap_eV": 2.87, "gap_is_direct": false, "least_direct_gap_eV": 3.52, "density_g_per_cm3": 3.59, "volume_Å3_per_atom": 16.18, "magnetic_order": "none", "dimensions_of_bonding": 2, "is_polar": false, "nearest_neighbours_Å": {"Mg–F": 1.97, "In–F": 2.35}, "neighbours": {"Mg1": "6 F (2 at 1.97 and 4 at 1.98 Å) [MgF₆ octahedron, angles 82 to 98°]", "Mg2": "6 F (2 at 1.97, 2 at 1.98 and 2 at 2.01 Å) [MgF₆ octahedron, angles 81 to 98°]", "In": "3 F (2 at 2.35 and 1 at 2.40 Å) [InF₃ trigonal pyramid]", "F1": "3 Mg (1 at 1.97 and 2 at 2.01 Å)", "F2": "2 Mg at 1.97 Å (96° apart) and 1 In at 2.40 Å", "F3": "2 Mg at 1.98 Å (99° apart) and 1 In at 2.35 Å"}, "shortest_distances_of_other_pairs_Å": {"Mg–Mg": 2.92, "Mg–In": 3.9}, "lowest_mixture_of_other_formulas": [{"formula": "MgF2", "space_group": "P4_2/mnm", "share_of_atoms": 0.692, "formation_energy_eV_per_atom": -3.872, "structure_is_from": "the Materials Project"}, {"formula": "InF3", "space_group": "Pnma", "share_of_atoms": 0.205, "formation_energy_eV_per_atom": -2.841, "structure_is_by_analogy": true}, {"formula": "In", "share_of_atoms": 0.103}], "energy_above_that_mixture_meV_per_atom": 83}, "notes_on_the_results": {"notes": ["DFT reaches this structure both by itself and after a learned potential has taken the relaxation's first steps. No distortion of lower symmetry was looked for, except any that an order of spins or orbitals brings, so the crystal may be unstable against one.", "Through its 6 F, each Mg shares edges with 4 Mg, and corners with 4 In. Through its 3 F, In shares corners with 6 Mg.", "The strongest bonds, judged by their lengths, form layers, and the shortest contact between those is In–F at 3.46 Å.", "The InF₃ in the mixture lies 9 meV per atom below a measured form, which is in space group R-3c (COD 1535574).", "No moments survive from a start with parallel spins.", "The band gap is indirect, from Γ to the zone-boundary point k = (0.5, 0.5, −0.5). The least direct gap lies at a point near k = (0.57, 0.44, −0.53). Here k is in the reciprocal axes of the conventional cell."]}, "run_times": {"relaxation_and_ground_state": ["The learned potential PET-MAD, first guess at the structure, which DFT may not use (13 atoms): 20 s on 4 vCPUs (AMD EPYC).", "r²SCAN+rVV10 single point, 2 runs (13 atoms, 48 k-points, spin-polarised): 12 to 14 s each on 4 vCPUs (AMD EPYC).", "r²SCAN+rVV10 relaxation, 5 runs (13 atoms): from 7 s (48 k-points, 2 steps) to 11 s (48 k-points, 9 steps) on 16 vCPUs (AMD EPYC), summing to 43 s.", "r²SCAN+rVV10 single point with band energies, 2 runs (13 atoms, 48 k-points): 7 s (bands at 45 k-points) and 11 s (bands at 105 k-points) on 16 vCPUs (AMD EPYC).", "r²SCAN+rVV10 single point with band energies, 2 runs (13 atoms, 48 k-points): 9 s (bands at 15 k-points) and 10 s (bands at 28 k-points) on 4 vCPUs (AMD EPYC).", "Together these used 21 vCPU-minutes."]}}